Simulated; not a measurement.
{"material": "amorphous SiO₂/largely crystalline HfO₂ with an oxide layer of 75% Ga and 25% Nd", "family": "dipole layers between amorphous silica and largely crystalline hafnia", "design": {"dopant": "Ga", "codopant": "Nd", "share": 25}, "added_cations_1e14_per_cm2": {"Ga": 5.44, "Nd": 1.81}, "method": "Learned potentials made this structure. NEP89 quenched the two films, and PET-MAD relaxed them, and then, with every mass set to 25 u, melted the middle of the stack at 5000 K, held it at 3200 K for 4.5 ps, cooled it to 1400 K in 9 ps and then to 100 K, and relaxed it. r²SCAN in our DFT code at 500 eV (PAW, Γ point, dipole correction) then relaxed it for up to 12 steps, towards 0.12 eV/Å. Atoms tagged 0 stayed where the potentials put them, and those tagged 2 moved as one body. The undoped stacks' and crystalline oxides' values were calculated beforehand in our DFT code, with the same PAW files. A threshold shift is the vacuum step of a blank, which is the same stack with a layer of HfO₂, less this stack's. The learned potential is poor for open 4f shells, so it melted La in place of Nd, and only the DFT relaxation tells the two apart. There Nd is trivalent, with its 4f electrons held in the core, so their levels are left out of the gap.", "check_against_measurements": "This method missed its check: for six elements, differences between mean shifts were 0.32 V off, where 0.25 was allowed and predicting no change gives 0.44. That supports a large change's direction, and not its size. The other quantities are unchecked. No measured shift was compared for Ga. No measured shift was compared for Nd.", "limits": "There is no silicon channel, gate metal or fixed charge, and the layer was put at the interface by hand. The potentials have no explicit long-range electrostatics. PET-MAD's energies favour large dipoles more than r²SCAN's do, so it probably exaggerates differences between layers. The slab's free faces can set its gap. The melt's height is fixed by an assumed volume for each oxide, which the added thickness mostly repeats.", "note": "This is one small glass. Its step scatters from glass to glass by 0.6 to 1.2 V, depending on the layer, so only the mean of many is a prediction. A state's shares are as our DFT code divides it among the atoms, and another division would give other shares.", "caution": "Some of these results are doubtful; see the notes after them.", "zero_of_the_shifts": "The blank only adds HfO₂ to HfO₂, which should shift nothing, yet its vacuum step lies 0.26 ± 0.05 V from that of the stack with no layer, for an unknown cause. So the zero of these shifts is unsure by about that much, and those from the blank were mostly more negative than the measured ones. This layer's mean shift is negative from the blank and positive from the stack with no layer, so the calculation doesn't show which way it moves a threshold.", "threshold_shift_of_all_cells_V": {"mean": -0.177, "standard_error": 0.075, "cells": 128, "mean_from_the_stack_with_no_layer": 0.088}, "r2SCAN": {"vacuum_step_hafnia_less_silica_eV": -2.274, "slab_gap_eV": 3.306, "highest_filled_state_shares": {"Si": 0.03, "O": 0.96, "Hf": 0.01, "Nd": 0.01, "Ga": 0.0}, "lowest_empty_state_shares": {"Si": 0.0, "O": 0.47, "Hf": 0.53, "Nd": 0.0, "Ga": 0.0}, "threshold_shift_V": 0.734, "largest_force_left_eV_per_angstrom": 0.096, "dopants": {"Ga": {"effective_coordination_number": 4.01, "oxygen_bond_angstrom": 1.868, "share_of_its_oxygens_on_Si": 0.38, "share_of_its_oxygens_on_Hf": 0.58}, "Nd": {"effective_coordination_number": 4.27, "oxygen_bond_angstrom": 2.363, "share_of_its_oxygens_on_Si": 0.64, "share_of_its_oxygens_on_Hf": 0.45}}, "Si_O_Si_bridges": 39, "oxygens_on_one_Si": 18, "O_O_bonds": 0}, "structure_from_the_learned_potentials": {"cell_angstrom": [10.5, 10.5, 29.0], "elements": "Si O Si O O O O Si Si Si O Si Si O O O O O Si O O O Si Si O O Si O O Si Si O Si O O O O O Si O O Si O O O O O Si Si O O O O Si Si O O O O O O Si Si O O O O Si O Si O O O Hf Hf O Hf Hf O Hf Hf O O O O O O O O O Hf Hf Hf O O O O O O O Hf Hf Hf Hf O O O O Hf O O O Hf O O Hf O O O O O Hf O O O O O Hf O O O O Hf O Hf Hf Hf Hf O O O O O Hf Nd O O O O O Ga Ga O Ga Ga O O O Ga O O Ga O Nd", "tags": "11111001000011011001110101010110000100111000010100101100000111001011101122211121121121111122211112121112121211111212221211212212111211111211122111111111111111111111", "positions_angstrom": [[6.248, 6.173, 9.627], [8.795, 0.572, 13.768], [1.748, 4.439, 10.676], [4.518, 2.508, 12.687], [7.022, 0.575, 9.351], [4.228, 0.771, 6.017], [3.615, 0.023, 8.372], [10.025, 6.247, 10.112], [8.544, 1.323, 6.133], [1.654, 8.799, 6.637], [7.317, 7.693, 6.114], [6.32, 3.353, 6.169], [9.322, 5.378, 14.699], [7.553, 3.072, 9.697], [10.498, 6.438, 8.558], [6.768, 6.454, 11.125], [9.026, 4.985, 10.109], [3.289, 8.769, 6.468], [4.272, 9.977, 6.987], [7.336, 9.069, 12.663], [10.058, 8.819, 13.584], [0.022, 6.319, 15.345], [1.027, 1.058, 5.848], [6.411, 2.098, 9.165], [3.034, 5.487, 8.034], [5.148, 2.073, 10.174], [7.544, 6.204, 6.757], [8.495, 6.275, 13.507], [8.376, 9.32, 7.997], [5.192, 1.414, 11.684], [8.623, 3.56, 10.762], [3.107, 3.1, 7.143], [0.102, 6.146, 6.978], [7.594, 2.522, 5.584], [7.888, 10.376, 5.717], [9.874, 2.514, 10.788], [9.104, 5.886, 6.45], [1.35, 9.315, 8.179], [10.3, 10.439, 13.568], [9.632, 0.056, 10.048], [9.417, 7.537, 10.851], [2.081, 4.222, 7.678], [1.308, 1.248, 7.454], [0.946, 4.78, 6.671], [2.177, 1.953, 5.07], [1.641, 3.352, 11.84], [8.712, 1.345, 7.777], [7.305, 0.137, 13.244], [7.343, 9.203, 6.717], [6.665, 4.953, 6.176], [6.788, 1.186, 12.13], [1.139, 9.95, 5.59], [4.61, 10.406, 11.677], [3.979, 5.617, 9.339], [8.544, 0.18, 8.901], [5.803, 9.532, 7.109], [6.145, 2.661, 7.648], [0.892, 7.412, 6.329], [7.179, 6.339, 8.336], [0.792, 5.714, 10.969], [1.501, 3.816, 9.166], [0.167, 1.103, 10.771], [2.012, 0.276, 8.565], [4.918, 3.121, 5.332], [3.213, 5.166, 10.674], [10.025, 1.533, 5.488], [1.577, 0.906, 9.98], [3.378, 9.032, 14.978], [5.398, 4.798, 9.321], [3.613, 2.255, 5.843], [4.78, 7.07, 9.588], [7.841, 8.895, 15.906], [2.093, 9.622, 22.081], [9.099, 7.951, 23.211], [0.36, 5.514, 21.603], [8.906, 7.074, 17.773], [9.085, 2.588, 20.975], [9.153, 2.477, 17.127], [9.108, 4.524, 22.108], [7.28, 0.413, 18.786], [5.475, 7.562, 19.376], [7.349, 6.706, 23.339], [5.566, 1.51, 19.29], [7.385, 3.611, 20.599], [5.597, 1.558, 22.785], [3.036, 8.824, 13.437], [3.755, 8.786, 19.129], [0.737, 0.208, 14.855], [5.442, 3.026, 15.296], [7.47, 1.034, 20.822], [3.84, 0.223, 22.618], [7.341, 0.222, 22.63], [5.596, 7.959, 23.205], [6.976, 8.93, 19.594], [3.938, 3.503, 20.804], [9.122, 4.272, 18.168], [1.995, 0.559, 18.24], [3.851, 9.145, 23.921], [7.304, 6.265, 19.667], [9.099, 1.554, 22.801], [4.207, 3.91, 14.059], [2.094, 6.144, 15.63], [3.919, 0.366, 18.724], [3.859, 5.517, 21.601], [3.855, 6.215, 19.675], [2.098, 1.558, 22.783], [2.468, 3.635, 18.852], [2.088, 7.052, 21.404], [7.421, 5.446, 17.663], [3.521, 0.943, 20.68], [9.043, 9.822, 18.682], [6.207, 0.204, 14.443], [2.156, 2.657, 20.965], [5.61, 4.531, 22.098], [0.378, 6.136, 19.723], [0.338, 0.22, 22.628], [5.59, 7.051, 21.399], [3.849, 6.704, 23.342], [0.46, 0.58, 12.26], [0.345, 9.14, 23.93], [2.408, 5.196, 13.88], [1.782, 1.399, 16.174], [7.338, 9.144, 23.93], [8.178, 4.954, 15.792], [2.108, 4.528, 22.1], [0.35, 6.7, 23.348], [6.028, 7.102, 17.49], [7.364, 5.515, 21.601], [0.348, 3.608, 20.396], [10.048, 4.044, 14.139], [3.875, 1.956, 17.225], [5.598, 9.624, 22.069], [5.501, 1.231, 15.954], [0.609, 8.733, 19.229], [0.72, 4.51, 18.401], [8.906, 7.942, 19.482], [5.7, 2.628, 21.031], [2.095, 7.954, 23.21], [4.867, 8.328, 15.095], [5.417, 5.352, 13.397], [0.368, 1.02, 20.675], [9.102, 7.048, 21.403], [9.093, 9.618, 22.084], [2.096, 7.397, 19.318], [9.911, 8.726, 16.21], [3.533, 4.831, 16.183], [2.33, 8.113, 15.871], [7.947, 3.814, 12.195], [7.345, 1.504, 16.923], [2.302, 2.646, 14.674], [1.24, 3.713, 13.57], [7.026, 5.291, 12.603], [10.34, 0.818, 17.077], [0.274, 0.134, 18.933], [8.834, 7.925, 12.518], [8.89, 1.875, 19.002], [0.627, 3.194, 16.83], [3.455, 0.046, 15.652], [6.153, 8.575, 16.336], [5.61, 10.115, 17.513], [5.814, 4.327, 18.023], [4.069, 3.839, 17.658], [1.694, 6.17, 17.679], [4.866, 8.334, 12.25]]}, "structure_after_r2SCAN": {"cell_angstrom": [10.5, 10.5, 29.0], "elements": "Si O Si O O O O Si Si Si O Si Si O O O O O Si O O O Si Si O O Si O O Si Si O Si O O O O O Si O O Si O O O O O Si Si O O O O Si Si O O O O O O Si Si O O O O Si O Si O O O Hf Hf O Hf Hf O Hf Hf O O O O O O O O O Hf Hf Hf O O O O O O O Hf Hf Hf Hf O O O O Hf O O O Hf O O Hf O O O O O Hf O O O O O Hf O O O O Hf O Hf Hf Hf Hf O O O O O Hf Nd O O O O O Ga Ga O Ga Ga O O O Ga O O Ga O Nd", "tags": "11111001000011011001110101010110000100111000010100101100000111001011101122211121121121111122211112121112121211111212221211212212111211111211122111111111111111111111", "positions_angstrom": [[6.253, 6.147, 9.616], [8.836, 0.428, 13.689], [1.764, 4.384, 10.653], [4.565, 2.394, 12.652], [7.021, 0.561, 9.345], [4.228, 0.771, 6.017], [3.615, 0.023, 8.372], [10.055, 6.205, 10.1], [8.544, 1.323, 6.133], [1.654, 8.799, 6.637], [7.317, 7.693, 6.114], [6.32, 3.353, 6.169], [9.406, 5.257, 14.536], [7.577, 3.06, 9.665], [10.498, 6.438, 8.558], [6.766, 6.418, 11.121], [9.031, 4.963, 10.126], [3.289, 8.769, 6.468], [4.272, 9.977, 6.987], [7.356, 8.972, 12.515], [10.103, 8.682, 13.49], [0.103, 6.2, 15.193], [1.027, 1.058, 5.848], [6.426, 2.089, 9.146], [3.034, 5.487, 8.034], [5.166, 2.066, 10.152], [7.544, 6.204, 6.757], [8.572, 6.175, 13.382], [8.376, 9.32, 7.997], [5.242, 1.337, 11.623], [8.634, 3.526, 10.749], [3.107, 3.1, 7.143], [0.102, 6.146, 6.978], [7.594, 2.522, 5.584], [7.888, 10.376, 5.717], [9.89, 2.496, 10.785], [9.104, 5.886, 6.45], [1.35, 9.315, 8.179], [10.342, 10.296, 13.482], [9.637, 0.052, 10.042], [9.457, 7.522, 10.78], [2.081, 4.222, 7.678], [1.308, 1.248, 7.454], [0.946, 4.78, 6.671], [2.177, 1.953, 5.07], [1.692, 3.226, 11.747], [8.712, 1.345, 7.777], [7.347, 0.017, 13.132], [7.343, 9.203, 6.717], [6.665, 4.953, 6.176], [6.84, 1.118, 12.069], [1.139, 9.95, 5.59], [4.662, 10.34, 11.579], [3.979, 5.592, 9.338], [8.544, 0.18, 8.901], [5.803, 9.532, 7.109], [6.145, 2.661, 7.648], [0.892, 7.412, 6.329], [7.179, 6.339, 8.336], [0.805, 5.651, 10.978], [1.488, 3.799, 9.143], [0.184, 1.093, 10.753], [2.012, 0.276, 8.565], [4.918, 3.121, 5.332], [3.227, 5.113, 10.664], [10.025, 1.533, 5.488], [1.593, 0.908, 9.974], [3.465, 8.828, 14.817], [5.402, 4.784, 9.299], [3.613, 2.255, 5.843], [4.78, 7.049, 9.619], [7.927, 8.649, 15.661], [2.198, 9.318, 21.888], [9.204, 7.647, 23.018], [0.464, 5.21, 21.41], [9.028, 6.821, 17.581], [9.183, 2.286, 20.792], [9.247, 2.158, 16.971], [9.213, 4.221, 21.915], [7.378, 0.103, 18.609], [5.579, 7.268, 19.175], [7.454, 6.402, 23.146], [5.677, 1.216, 19.1], [7.487, 3.31, 20.422], [5.702, 1.255, 22.592], [3.077, 8.607, 13.293], [3.862, 8.491, 18.954], [0.813, -0.0, 14.748], [5.547, 2.857, 15.23], [7.565, 0.73, 20.637], [3.945, -0.081, 22.425], [7.446, -0.081, 22.436], [5.701, 7.655, 23.011], [7.069, 8.641, 19.422], [4.045, 3.202, 20.614], [9.192, 3.984, 17.948], [2.103, 0.301, 18.11], [3.956, 8.841, 23.728], [7.422, 5.985, 19.475], [9.204, 1.251, 22.608], [4.301, 3.785, 14.017], [2.174, 5.984, 15.483], [4.027, 0.07, 18.539], [3.964, 5.214, 21.408], [3.955, 5.915, 19.48], [2.203, 1.255, 22.59], [2.539, 3.374, 18.694], [2.193, 6.748, 21.211], [7.515, 5.194, 17.457], [3.642, 0.642, 20.496], [9.145, 9.52, 18.489], [6.245, 0.018, 14.317], [2.263, 2.368, 20.757], [5.714, 4.227, 21.905], [0.472, 5.851, 19.548], [0.443, -0.083, 22.435], [5.695, 6.747, 21.206], [3.954, 6.4, 23.149], [0.49, 0.528, 12.225], [0.45, 8.837, 23.736], [2.483, 5.012, 13.772], [1.889, 1.164, 16.037], [7.444, 8.84, 23.737], [8.228, 4.846, 15.586], [2.213, 4.225, 21.907], [0.454, 6.396, 23.155], [6.14, 6.86, 17.289], [7.469, 5.211, 21.408], [0.436, 3.307, 20.204], [10.144, 3.918, 14.02], [3.957, 1.72, 17.1], [5.703, 9.32, 21.876], [5.587, 1.047, 15.826], [0.721, 8.446, 19.07], [0.791, 4.232, 18.218], [9.01, 7.648, 19.298], [5.804, 2.321, 20.839], [2.2, 7.65, 23.017], [4.948, 8.119, 14.886], [5.463, 5.26, 13.392], [0.459, 0.71, 20.494], [9.207, 6.744, 21.21], [9.198, 9.314, 21.891], [2.204, 7.109, 19.13], [9.989, 8.501, 16.05], [3.606, 4.636, 16.058], [2.436, 7.936, 15.77], [7.941, 3.732, 12.181], [7.45, 1.223, 16.757], [2.383, 2.443, 14.58], [1.332, 3.517, 13.486], [7.046, 5.222, 12.569], [10.442, 0.506, 16.949], [0.384, -0.169, 18.76], [8.846, 7.834, 12.433], [8.984, 1.578, 18.835], [0.707, 2.895, 16.679], [3.557, -0.168, 15.505], [6.253, 8.337, 16.115], [5.71, 9.839, 17.332], [5.9, 4.099, 17.89], [4.161, 3.61, 17.504], [1.75, 5.904, 17.502], [4.924, 8.266, 12.074]]}, "notes_on_the_results": {"known_limit": "Where our DFT code holds a lanthanide's 4f shell in the core, it uses pslibrary's PAW files with an added f projector. That projector was set by agreement with VASP, so a repeat in VASP isn't wholly independent. "}, "run_times": ["melt and quench of 2 cells with the learned potential PET-MAD, 64 runs (164 atoms): 2,640 to 5,559 s each on 4 vCPUs (AMD EPYC, Intel Xeon).", "r²SCAN relaxation in our DFT code, 128 runs (164 atoms): 117 to 1,167 s each on 16 vCPUs (AMD EPYC, Intel Xeon).", "HSE06 single point in our DFT code, 4 runs (164 atoms): 481 to 775 s each on 16 vCPUs (AMD EPYC, Intel Xeon)."]}